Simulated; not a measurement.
{"fragment": "SiH2CH3", "formula": "SiCH5", "covered_by": "CO*, 10 in the cell, or 8.6 a nm²", "face": "NiSi(111)", "about": "Part of a network of reactions for the thermal atomic layer deposition of NiSi on itself. The slab was cut from the crystal at rev-vdW-DF2's lattice (a = 5.156, b = 3.364, c = 5.600 Å), and is 8.2 Å thick, with its lowest 57% of atoms held and Ni and Si outermost. In rev-vdW-DF2 it had the lowest surface energy, by only 1 to 3%, of 39 endings of 9 low-index faces that aren't polar, each in its smallest cell, at chemical potentials midway between those of the film's equilibria with its two neighbouring solids. In rev-vdW-DF2's tests of this slab with Cl, CO and an adatom, a finer k-mesh than the energies' moved an energy of adsorption by up to 0.01 eV (0.8%), a wider cell (where the site was the same) by 0.009 eV (0.7%), and more held layers by 0.03 eV (2.3%), where the percentages are of those energies' mean size.", "method": "Plane-wave PAW DFT in our DFT code. rev-vdW-DF2 made the structures and vibrations, from starts that learned potentials proposed, and r²SCAN+rVV10, optB88-vdW and RPBE are single points on those structures. optB88-vdW is close kin to rev-vdW-DF2, so their agreement shows little. RPBE has no dispersion, so it binds large fragments too weakly, to the slab and to each other. A star marks what is adsorbed. Energies are electronic, with no zero-point energy unless they say so. PET-MAD ran with D3 dispersion. The slab is Ni42Si48, with its lowest 51 atoms held, in a cell of 1.16 nm² by 25 Å, with a dipole correction. Its k-mesh is 2×2 shifted for structures and 3×3 shifted for energies, which are extrapolated from a Gaussian smearing of 0.2 eV. Each energy had a search for lower electronic states. rev-vdW-DF2's also tested for a magnet, and the other methods have spin only where it found one. In a bond or a structure the slab's atoms are marked (s) and the layer's (l), and z is from the slab's highest atom under the layer alone. Atoms count as bonded within 1.22 times the sum of their covalent radii plus 0.1 Å, and hollows of different stacking aren't told apart. Wavenumbers are with the slab held still, so by the reduced mass the stretch of a bond to one of its atoms is too low, by up to about half where that atom is much the lighter. The layer is held still too, so the stretch of a heavy atom's bond to one of its light atoms can be several times too low. The layer's copies are spectators, and whatever the equation names is added to them. Every structure has that same count, which stay whole on the slab but are arranged anew, and its energy is taken against the layer alone, as its own search arranged it, which needn't be the lowest way. What is added can squeeze the spectators into the rest of a small cell, which can cost more than on a wide face at this coverage. Only a metal atom that is added, bare or in a complex, may bond to spectators, and not if one of its ligands is their like. Any other bond to one counts as another species, and so as another step. Whether such a layer would form, or last at a process's temperature, isn't tested here.", "the_layer_alone_in_rev-vdW-DF2": {"copies_by_their_bonds": {"C to 1 Ni": 6, "C to 2 Si": 2, "C to 1 Ni and 3 Si; O to 1 Si": 2}, "it_rebuilds_the_face": "It moves atoms of the slab by up to about 0.8 Å."}, "known_errors": ["Against 9 binding energies of H, O and small molecules on Ru, Rh and Ir, derived from measurements, the mean absolute error was 0.33 eV (29% of the mean size) in rev-vdW-DF2, 0.49 (43%) in r²SCAN+rVV10, 0.33 (29%) in optB88-vdW and 0.29 (25%) in RPBE. In rev-vdW-DF2, all of them were too strong. RPBE's error is mostly that of NH₃ and two alkanes, which it binds too weakly or not at all. In rev-vdW-DF2, 7 differences between them of over 0.2 eV (0.61 on average) were 25% off, and 100% had the right sign. So rev-vdW-DF2 missed our pass mark (0.2 eV and 25%, with differences under 50% off and 85% right in sign). Trends between faces are barely tested. No measured case had a halogen, a precursor or a large ligand, or was on Mo or a compound.", "That check is of clean faces. Among spectators only two values were checked, water's binding among O on Ru and CO's barrier to burning among O on Rh (with 0.44 of a layer, against the measured 0.5), and the mean absolute error was 0.18 eV (20% of the mean size) in rev-vdW-DF2, 0.33 (37%) in r²SCAN+rVV10, 0.18 (21%) in optB88-vdW and 0.27 (30%) in RPBE. These are too few for a pass.", "A lower arrangement may exist. A fragment that is no step's reactant has seldom had such a start.", "Of 161 random states and tops on covered faces, a search twice as long from another seed found one lower by over 0.1 eV for 29 (18%), by 1.12 eV at most, and only a higher one for 25. It found one for 1 of the 2 that had none.", "In 14 random cases with no spin in the narrower cells, VASP's r²SCAN+rVV10 gave the saddles' heights over their two ends within 0.008 eV of this program's on average (1.0% of their mean size), and 0.04 eV at worst."], "search": "The learned potential PET-MAD relaxed 118 starts, and then 64 changes to the lowest. Some were set aside, as it bonded to a spectator (23 starts); two spectators came within bonding distance (4 starts); a spectator rose out of contact with the slab (2 starts); it broke up (1 start). Another learned potential relaxed the lowest again. DFT relaxed 3 of the proposed structures.", "reaction": "CH4(g) + SiH4(g) → SiH2CH3* + 1.5 H2(g)", "its_energy_eV": {"covered": {"rev-vdW-DF2": 0.01, "r²SCAN+rVV10": 0.09, "optB88-vdW": -0.07, "RPBE": 1.05, "range": "1.12 eV, 367% of their mean size (0.16 eV without RPBE)", "signs": "differ"}, "clean": {"rev-vdW-DF2": -0.72, "r²SCAN+rVV10": -0.8, "optB88-vdW": -0.75, "RPBE": -0.15}}, "rise_from_the_clean_face_eV": {"rev-vdW-DF2": 0.73, "r²SCAN+rVV10": 0.89, "optB88-vdW": 0.69, "RPBE": 1.2, "range": "0.51 eV, 58% of their mean size (0.20 eV without RPBE)", "signs": "agree"}, "in_rev-vdW-DF2": {"bonded": "Si to 1 Si", "bonded_on_the_clean_face": "Si to 1 Si", "bonds_to_the_slab_Å": {"Si5–Si(s)": [2.39]}, "own_bonds_Å": {"C1–H2": 1.1, "C1–H3": 1.1, "C1–H4": 1.1, "C1–Si5": 1.87, "Si5–H6": 1.49, "Si5–H7": 1.5}, "bader_charge_e": 0.29, "bader_charges_e": {"C1": -0.73, "H2": 0.04, "H3": 0.0, "H4": 0.05, "Si5": 2.19, "H6": -0.63, "H7": -0.64}, "work_function_eV": {"the_layer_alone": 5.61, "with_it": 5.41}, "wavenumbers_cm-1": "98 104 131 154 243 270 418 607 669 711 833 862 916 1241 1397 1405 2149 2188 2958 3033 3050", "to_the_nearest_spectators_Å": ["H4–O(l) 2.42", "H3–C(l) 2.76", "H7–O(l) 2.77"], "structure_Å": "C1 0.00 0.00 2.90; H2 -0.57 -0.07 3.84; H3 -0.62 0.53 2.17; H4 0.89 0.61 3.09; Si5 0.49 -1.71 2.33; H6 1.60 -2.20 3.19; H7 -0.63 -2.70 2.43; Si(s) 1.27 -1.77 0.08; O(l) 0.89 2.78 2.01; C(l) -2.17 2.72 1.52; O(l) -1.29 -5.34 1.90"}, "notes_on_the_results": {"doubts": ["SiH2CH3*, with the layer, moves an atom of the slab by about 0.87 Å, so it doesn't simply lie on the face as that was cut."]}, "run_times": ["a search for a fragment's layers with the learned potential PET-MAD (132 atoms): 4,384 s on 16 vCPUs (AMD EPYC).", "anneals by molecular dynamics, and relaxations with a learned potential, and not DFT (110 atoms): 133 s on one shared H100.", "relaxations with a learned potential, and not DFT, 2 runs (110 to 117 atoms): 2 s each on one shared H100.", "rev-vdW-DF2 relaxation of a slab in our DFT code, 8 runs (110 to 117 atoms): 96 to 541 s each on 16 vCPUs (AMD EPYC, Intel Xeon).", "rev-vdW-DF2 single point on a slab in our DFT code, with a search for lower electronic states, 3 runs (110 to 117 atoms): 34 to 1,011 s each on 16 vCPUs (AMD EPYC, Intel Xeon).", "a search for a fragment's poses with the learned potential PET-MAD (97 atoms): 258 s on 16 vCPUs (AMD EPYC).", "a search for a fragment's poses among spectators with the learned potential PET-MAD (117 atoms): 841 s on 16 vCPUs (Intel Xeon).", "r²SCAN+rVV10 single point on a slab in our DFT code, with a search for lower electronic states, 2 runs (110 to 117 atoms): 182 to 253 s each on 16 vCPUs (AMD EPYC, Intel Xeon).", "optB88-vdW single point on a slab in our DFT code, with a search for lower electronic states, 2 runs (110 to 117 atoms): 83 to 111 s each on 16 vCPUs (AMD EPYC, Intel Xeon).", "RPBE single point on a slab in our DFT code, with a search for lower electronic states, 2 runs (110 to 117 atoms): 45 to 137 s each on 16 vCPUs (AMD EPYC, Intel Xeon).", "rev-vdW-DF2 force constants of an adsorbate by finite differences in our DFT code, 2 runs (117 atoms): 769 to 943 s each on 16 vCPUs (Intel Xeon)."]}